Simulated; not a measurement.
{"formula": "Mn3O2F6", "space_group": "Pc", "property": "magnetic ground state among collinear orders", "method": {"name": "r²SCAN+U (U = 1.7 eV on Mn)", "program": "dft", "known_error": "On oxides and halides with a U in our tests, it told rightly whether a magnet has a net moment or is an antiferromagnet in 158 of 184, missed measured ordered moments by 0.3 μB on average, and gave an order to 10 of 11 that really have none. Its competing phases and elements may have used any of our builds. Put on one zero, their energies agreed within 0.13 meV per atom in nine of ten, but about one magnetic run in fifty ended in another state."}, "notes": ["The moments are spins alone, and a site's is that within a sphere whose radius is about 0.4 of its atom's shortest bond.", "A label such as Mn2 counts that element's sites, in the structure's order.", "With a U, an order of the d orbitals can distort a crystal far more than it really does."], "caution": "Some of these results are doubtful; see the notes after them.", "values": {"magnetic_order": "ferromagnetic", "kind_of_order_is_decided_in_this_method": false, "net_moment_μB_per_formula_unit": 11.0, "magnetisation_T": 1.03, "site_moments_μB": {"Mn2": 3.43, "Mn1": 2.74, "Mn3": 3.19, "O1": -0.06, "O2": -0.07, "F4": 0.05}, "list_of_orders": [{"order": "parallel spins", "energy_meV_per_magnetic_atom": 0}, {"order": "spins opposed in none of the Mn–Mn pairs at 2.99 Å, none at 3.45 Å, none at 3.62 Å, all at 3.65 Å and all at 5.37 Å", "energy_meV_per_magnetic_atom": 15.4}, {"order": "spins opposed in half of the Mn–Mn pairs at 2.99 Å, 1/4 at 3.45 Å, all at 3.62 Å, half at 3.65 Å and all at 5.37 Å", "energy_meV_per_magnetic_atom": 43}, {"order": "spins opposed in half of the Mn–Mn pairs at 2.99 Å, 1/4 at 3.45 Å, none at 3.62 Å, half at 3.65 Å and all at 5.37 Å", "energy_meV_per_magnetic_atom": 43}]}, "structure": {"cell": {"a": 5.407, "b": 4.7, "c": 9.869, "beta": 95.06}, "sites": [["Mn", "2a", 0, 0.2232, 0], ["Mn", "2a", 0.227, 0.2334, 0.7448], ["Mn", "2a", 0.4786, 0.2733, 0.4905], ["O", "2a", 0.2098, 0.0679, 0.5664], ["O", "2a", 0.2505, 0.4081, 0.9173], ["F", "2a", 0.0424, 0.4159, 0.1604], ["F", "2a", 0.4394, 0.0976, 0.3254], ["F", "2a", 0.5147, 0.4213, 0.6652], ["F", "2a", 0.73, 0.0267, 0.0593], ["F", "2a", 0.7641, 0.4907, 0.437], ["F", "2a", 0.9481, 0.0529, 0.829]], "relaxed_in": "r²SCAN+U (U = 1.7 eV on Mn)", "starting_structure": "a calculated one from the Materials Project"}, "ground_state": {"method": "r²SCAN+U", "program": "dft", "energy_above_hull_meV_per_atom": 63}, "notes_on_the_results": {"notes": ["By their coarse meshes of k-points, the list's energies can be several meV off.", "The crystal's relaxation began in space group P2_1/c with 22 atoms in the primitive cell, and didn't keep that symmetry.", "The pairs that F bridges at over 140° are Mn–F–Mn at 3.65 Å (140°) and 3.68 Å (143°).", "This is the lowest state found from 14 collinear starts. The list's distances and energies, per Mn, are from rougher runs with fewer k-points, on the structure to which parallel spins first relaxed. With the two compared states relaxed and with the full k-points, the best other state (spins opposed in half of the pairs at 2.99 Å, 1/4 at 3.45 Å, half at 3.62 Å, none at 3.65 Å and none at 5.37 Å) lies 5.8 meV per Mn higher. The gap depends on the magnetic order: on the k-points of the final runs in r²SCAN+U, an order with opposed spins at +5.8 meV per Mn has a gap of about 0.7 eV, where the given order has none. The list leaves out further states, from +46 up.", "Parallel spins gain 6.3 meV per Mn by a distortion that changes the crystal's symmetry, to which an opposed order led, and the comparison allows for that.", "The electrons with a U may settle in several states, and this is the lowest that a search found in this cell. The orbitals with a U have less symmetry than the starting structure, and the atoms were free to follow.", "It is a half-metal, with its gap in the minority spin.", "The crystal comes out as a metal with its U, which suits insulators: a U favours moments, and an order of charges or orbitals that would open a gap can be missed."]}}